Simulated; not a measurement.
{"formula": "Ba2GaSb2", "space_group": "C2/m", "property": "optical response and colour of a metal", "method": {"name": "r²SCAN+rVV10", "program": "dft", "known_error": "In our tests on 21 metals, its reflectance near 633 nm missed the measured one by 4 percentage points in the median, but by 19 to 28 in copper, TiN and AuAl₂, and in an earlier test by 38 in VN."}, "notes": ["The spectrum is that of independent particles, without local fields or spin–orbit coupling. The free electrons' damping isn't calculated, but taken as 0.1 eV. The transitions between bands are smeared by 0.1 eV, and their lifetimes, which would smooth peaks and dips, are left out.", "A reflectance is a flat surface's at normal incidence, and the colour is that of its mirror reflection in daylight. They and ε are means over polarisations. The film is free-standing and has that mean ε, and the sunlight is AM1.5G. The sphere is far smaller than the wavelength, and a value for a range is a mean over photon energy.", "The lowest plasmon is taken as the first energy at which ε₁ rises through zero with an ε₂ under 2, or under 5 if that zero is sharp. The strongest peak of energy loss can lie far higher. Over 8 eV ε₁ often grazes zero, so the plasmon can be many eV wide, and another zero could have counted. Its energy hasn't been tested against measurement."], "values": {"unscreened_plasma_energy_of_free_electrons_eV": 2.02, "least_unscreened_plasma_energy_over_polarisations_eV": 0.94, "polarisation_of_plasmon_and_onset": "in the direction in which the crystal conducts best", "lowest_plasmon_eV": 10.45, "interband_onset_eV": null, "reflectance_percent": {"450 nm": 36, "550 nm": 38, "633 nm": 35, "650 nm": 34}, "permittivity_at_633_nm": {"ε1": 11, "ε2": 9.1}, "interband_ε2": {"0.5 eV": 6.1, "0.75 eV": 5.0, "1 eV": 5.6, "1.25 eV": 7.1, "1.5 eV": 8.7, "2 eV": 9.7, "3 eV": 11, "5 eV": 7.9}, "colour_CIELAB": {"L*": 68, "a*": -2, "b*": 1, "C*": 2}, "sunlight_absorbed_by_an_opaque_piece_percent": 64, "daylight_through_a_10_nm_film_percent": 35, "width_of_hyperbolic_range_eV": 0.23, "absorption_of_a_small_sphere_in_water_um2_per_um3": {"400 to 700 nm": 12, "700 to 1350 nm": 5.0}, "mean_interband_ε2_from_800_to_2500_nm": 6.3}, "structure": {"cell": {"a": 12.857, "b": 4.519, "c": 13.156, "beta": 114.35}, "sites": [["Ba", "4i", 0.0786, 0, 0.4117], ["Ba", "4i", 0.3322, 0, 0.8557], ["Ga", "4i", 0.4265, 0, 0.217], ["Sb", "4i", 0.0768, 0, 0.8963], ["Sb", "4i", 0.3285, 0, 0.359]], "relaxed_in": "r²SCAN+rVV10", "starting_structure": "a calculated one from the Alexandria database"}, "ground_state": {"method": "r²SCAN+rVV10", "program": "dft", "energy_above_hull_meV_per_atom": 100, "magnetic_order": "none"}, "notes_on_the_results": {"notes": ["The free electrons' plasma energy is 2.02 eV (2.8 along b, 1.9 at 38° from c and 0.9 at 14° from a). The plasmon is given for light polarised in the direction in which the crystal conducts best. That polarisation's ε₁ first rises through zero at 0.81 eV, but with an ε₂ of 8.3 that is too damped to count as a plasmon. The lowest zero that is sharp, or has little loss, is the plasmon at 10.45 eV.", "Up to 8 eV, the mean ε₂ of the transitions between bands has a local peak of 12 at 2.4 eV. For light polarised in the direction in which the crystal conducts best, the ε₂ of the transitions between bands is already over 1 at 0.3 eV, the lowest energy that is looked at, so no onset is given. A clear window, in which it stays under 1 just above the plasmon, is looked for only where the plasmon lies under 5 eV.", "At 633 nm, by axis, ε is 6.5 + 6.2i at 54° from a, 10 + 7.2i along b and 17 + 14i at 30° from c. Depending on the polarisation, the reflectance runs from 28 to 44%, a contrast of 16 points.", "Between 0.5 and 5 eV, a small sphere of it in water absorbs with its most prominent peak at 0.61 eV, where its cross-section for each volume is 5.9 μm² per μm³ and ε is −1.7 + 5.1i for the polarisation that absorbs most. By 5 eV that cross-section has risen further, to 61. The sphere's plasmon needs ε₁ near −3.5 and a small ε₂.", "From 0.36 eV to 0.59 eV the crystal is hyperbolic: ε₁ is negative for one polarisation and positive for another, and in both larger in size than ε₂. The loss matters least at 0.49 eV, where ε is −23 + 14i along b and 11 + 6.7i at 21° from a. Its lower end is set by the positive ε₁, and just beyond it ε is 8.8 + 8.9i at 19° from a. Its upper end is set by the negative ε₁, and just beyond it ε is −9.8 + 9.8i along b."]}, "run_times": {"this_property": ["r²SCAN+rVV10 single point with independent-particle optics (10 atoms, 180 k-points, 177 bands, k·p interpolation between the k-points): 70 s on 16 vCPUs (Intel Xeon)."]}}